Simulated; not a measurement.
{"material": "amorphous Ge₀.₆Hf₀.₄O₂ on GaN", "family": "amorphous insulators on GaN and silicon carbide", "design": {"channel": "GaN", "host": "Ge", "guest": "Hf", "share": 0.4, "nitrogen": 0}, "what": "one cell of amorphous Ge₀.₆Hf₀.₄O₂", "formula": "Hf14Ge21O70", "method": "Quenched from the melt with the learned potential PET-MAD, which also gave the vibrations, and relaxed with its cell in r²SCAN (our DFT code). The gap with vibrations is from one snapshot, so its difference from the gap at rest is noisy. A gap is at Γ. It passes over one filled level for every 20 anions, and up to as many empty ones that are spread over fewer than ten atoms. The optical permittivity is from r²SCAN in VASP.", "check_against_measurements": {"summary": "Barriers for holes were compared with 18 photoemission values from three groups, mostly of simple oxides on GaN. A change of insulator within one group's values was 0.63 eV off, against 1.03 eV for predicting no change, but among the metal oxides alone it was hardly better than predicting no change. Barriers for electrons failed the same check (1.6 eV off, no better than no change), and oxynitrides, the interface's own dipole and the other properties are unchecked.", "properties": {"barrier for holes": {"bar": "missed, with an error in a change of 0.63 eV, where 0.5 was allowed and predicting no change gives 1.03", "least_change_taken_as_resolved": "0.65 eV"}}, "failed": {"barrier for electrons": "an error in a change of 1.63 eV, against a bar of 0.50 and 1.60 for predicting no change"}}, "known_limit": "Against 12 measured cases on GaN and SiC, ten of this method's conduction edges were within about 0.8 eV, as often high as low. MgO's was about 3 eV too low, and that of an oxide of Al and Ti 1.5 eV too high. So a change in the barrier for electrons between insulators was no better than predicting none.", "caveats": ["By our own rule, a cell is partly crystallised if its cations' strongest Bragg peak is over half a perfect crystal's. Glassy ones have 0.15 to 0.4 of it, and some lie between.", "The hybrid's gaps of these glasses can miss those of real films by about 2 eV either way. Silica's is 9.9 eV against a measured 8.9 (Afanas'ev and Stesmans, 2000), and MgO's barriers on GaN are 2.3 eV for holes and 0.1 for electrons, against a measured 1.2 and 2.8 (Supardan and colleagues, 2019)."], "quench_ps": 15.3, "partly_crystallised": false, "density_g_cm3": 6.209, "optical_permittivity_zz": 3.49, "gap_ev": {"r2scan": 3.693, "hse06": 4.84, "dielectric_dependent_pbe0": 5.963, "dielectric_dependent_pbe0_with_vibrations": 5.517}, "cations": {"Ge": {"anions_around": 4.476, "median_bond_angstrom": 1.781}, "Hf": {"anions_around": 6.5, "median_bond_angstrom": 2.123}}, "largest_force_left_ev_angstrom": 0.049, "structure_from_learned_potential": {"lattice_angstrom": [[11.128, 0.0, 0.0], [0.0, 11.128, 0.0], [0.0, 0.0, 11.128]], "sites_fractional": [["O", 0.0721, 0.7939, 0.4003], ["O", 0.9832, 0.3676, 0.2953], ["O", 0.5892, 0.9557, 0.6944], ["O", 0.3872, 0.8398, 0.0175], ["O", 0.8462, 0.5765, 0.7615], ["O", 0.7706, 0.0551, 0.8278], ["Ge", 0.8083, 0.4532, 0.8504], ["Ge", 0.5466, 0.7337, 0.2763], ["Hf", 0.4664, 0.0204, 0.39], ["Ge", 0.4761, 0.9479, 0.0937], ["Ge", 0.6958, 0.9052, 0.5943], ["Ge", 0.9422, 0.6889, 0.8213], ["Ge", 0.7387, 0.6591, 0.5003], ["O", 0.2768, 0.9977, 0.3675], ["O", 0.5508, 0.0082, 0.9725], ["O", 0.0961, 0.4097, 0.7361], ["Ge", 0.2349, 0.0039, 0.2082], ["O", 0.8743, 0.1663, 0.2596], ["O", 0.6518, 0.6651, 0.1609], ["Hf", 0.2457, 0.045, 0.6557], ["O", 0.6208, 0.7615, 0.9223], ["O", 0.6975, 0.5201, 0.949], ["Hf", 0.4957, 0.9072, 0.8322], ["Ge", 0.105, 0.4657, 0.3118], ["O", 0.5804, 0.8723, 0.1894], ["O", 0.0378, 0.5989, 0.9114], ["O", 0.0559, 0.0038, 0.6865], ["O", 0.0951, 0.0726, 0.2267], ["O", 0.5306, 0.3508, 0.1698], ["O", 0.6846, 0.7491, 0.6229], ["Hf", 0.6262, 0.4931, 0.1166], ["Ge", 0.2263, 0.7985, 0.0402], ["O", 0.9006, 0.3489, 0.5282], ["Hf", 0.048, 0.2947, 0.6075], ["O", 0.6553, 0.9628, 0.4471], ["O", 0.3454, 0.9836, 0.7841], ["O", 0.0793, 0.1839, 0.4591], ["O", 0.5394, 0.305, 0.626], ["Ge", 0.3748, 0.5122, 0.3325], ["O", 0.7319, 0.3554, 0.7575], ["O", 0.393, 0.0455, 0.1858], ["O", 0.9184, 0.9933, 0.4022], ["O", 0.7066, 0.5007, 0.539], ["Hf", 0.0026, 0.8707, 0.5607], ["O", 0.4655, 0.4138, 0.407], ["O", 0.6741, 0.2944, 0.3918], ["O", 0.6057, 0.1041, 0.2706], ["Ge", 0.5567, 0.2626, 0.2954], ["O", 0.2218, 0.6745, 0.6403], ["O", 0.558, 0.5415, 0.7363], ["Ge", 0.1095, 0.1027, 0.9687], ["O", 0.9687, 0.04, 0.9199], ["O", 0.2968, 0.6236, 0.4243], ["Hf", 0.9301, 0.7193, 0.3099], ["O", 0.2456, 0.6322, 0.0708], ["O", 0.8385, 0.5803, 0.3809], ["O", 0.2364, 0.2213, 0.616], ["O", 0.8597, 0.7696, 0.4798], ["O", 0.9422, 0.2067, 0.7176], ["O", 0.6181, 0.6806, 0.402], ["Ge", 0.2308, 0.5431, 0.5563], ["O", 0.0544, 0.4569, 0.0886], ["O", 0.8635, 0.7854, 0.9155], ["O", 0.9168, 0.3799, 0.9325], ["O", 0.2454, 0.8421, 0.2088], ["O", 0.1676, 0.1877, 0.8518], ["Ge", 0.0023, 0.1173, 0.3462], ["Hf", 0.1108, 0.3656, 0.9069], ["Ge", 0.9132, 0.0585, 0.7488], ["Hf", 0.7653, 0.7831, 0.0634], ["O", 0.4811, 0.5486, 0.9874], ["O", 0.809, 0.8362, 0.2468], ["Ge", 0.3228, 0.5221, 0.9881], ["Hf", 0.2529, 0.8158, 0.4], ["O", 0.2014, 0.8959, 0.556], ["Ge", 0.2779, 0.6922, 0.7865], ["O", 0.2827, 0.5453, 0.8371], ["Ge", 0.6312, 0.4248, 0.6593], ["O", 0.4557, 0.6018, 0.2309], ["O", 0.1089, 0.4738, 0.4787], ["O", 0.4272, 0.2021, 0.3667], ["Ge", 0.0403, 0.6177, 0.0756], ["O", 0.9979, 0.7568, 0.6935], ["O", 0.2707, 0.3789, 0.9974], ["Ge", 0.5584, 0.6281, 0.8653], ["O", 0.2016, 0.9952, 0.0404], ["O", 0.3307, 0.4384, 0.5983], ["O", 0.0731, 0.6092, 0.257], ["O", 0.8435, 0.9603, 0.6307], ["O", 0.4391, 0.8291, 0.3666], ["O", 0.4351, 0.7298, 0.7959], ["Hf", 0.3926, 0.2791, 0.5355], ["O", 0.781, 0.9733, 0.0874], ["O", 0.8871, 0.6557, 0.1267], ["O", 0.773, 0.42, 0.1891], ["Hf", 0.765, 0.0084, 0.2878], ["Hf", 0.914, 0.3212, 0.119], ["Ge", 0.8111, 0.0791, 0.9758], ["O", 0.2011, 0.793, 0.8758], ["O", 0.2529, 0.4276, 0.2742], ["O", 0.4065, 0.0737, 0.5505], ["O", 0.7881, 0.2158, 0.0404], ["O", 0.0587, 0.2294, 0.0493], ["O", 0.0714, 0.7767, 0.0798], ["Hf", 0.8136, 0.4007, 0.3925]]}, "structure_after_r2scan": {"lattice_angstrom": [[11.126, 0.114, 0.038], [0.114, 11.172, 0.005], [0.038, 0.005, 11.07]], "sites_fractional": [["O", 0.075, 0.7898, 0.404], ["O", 0.985, 0.367, 0.2958], ["O", 0.5902, 0.9569, 0.6922], ["O", 0.3857, 0.8371, 0.0191], ["O", 0.8475, 0.5777, 0.7614], ["O", 0.7686, 0.0585, 0.8289], ["Ge", 0.8077, 0.4558, 0.85], ["Ge", 0.5491, 0.733, 0.2765], ["Hf", 0.4656, 0.0201, 0.3917], ["Ge", 0.4743, 0.9449, 0.0921], ["Ge", 0.6983, 0.9038, 0.5931], ["Ge", 0.9417, 0.6887, 0.8222], ["Ge", 0.7412, 0.6589, 0.5018], ["O", 0.2775, 0.9961, 0.37], ["O", 0.5482, 0.0071, 0.9713], ["O", 0.0928, 0.4081, 0.7393], ["Ge", 0.2351, 0.0024, 0.2111], ["O", 0.8745, 0.1688, 0.262], ["O", 0.6545, 0.6638, 0.1618], ["Hf", 0.2425, 0.0484, 0.659], ["O", 0.6188, 0.7613, 0.922], ["O", 0.6947, 0.5225, 0.9483], ["Hf", 0.4971, 0.9072, 0.8301], ["Ge", 0.1059, 0.4638, 0.3088], ["O", 0.5816, 0.8693, 0.1849], ["O", 0.0383, 0.5988, 0.9123], ["O", 0.0532, 0.0016, 0.6892], ["O", 0.0975, 0.0772, 0.2284], ["O", 0.5311, 0.3502, 0.1705], ["O", 0.6872, 0.7488, 0.6256], ["Hf", 0.6215, 0.494, 0.1173], ["Ge", 0.2238, 0.7999, 0.041], ["O", 0.9006, 0.3504, 0.5276], ["Hf", 0.0466, 0.2957, 0.609], ["O", 0.6564, 0.9615, 0.4463], ["O", 0.3453, 0.9824, 0.7831], ["O", 0.0759, 0.1771, 0.4655], ["O", 0.5411, 0.3044, 0.6275], ["Ge", 0.3754, 0.5083, 0.3281], ["O", 0.7344, 0.3579, 0.7568], ["O", 0.3913, 0.0433, 0.1854], ["O", 0.9208, 0.9901, 0.3995], ["O", 0.7046, 0.5004, 0.5373], ["Hf", 0.0038, 0.8699, 0.5632], ["O", 0.4631, 0.4109, 0.4088], ["O", 0.6753, 0.2942, 0.3901], ["O", 0.6056, 0.1031, 0.2696], ["Ge", 0.5575, 0.2607, 0.2958], ["O", 0.2266, 0.6795, 0.6324], ["O", 0.5572, 0.5427, 0.7341], ["Ge", 0.1079, 0.0991, 0.9684], ["O", 0.9668, 0.0405, 0.9218], ["O", 0.2981, 0.6209, 0.4195], ["Hf", 0.932, 0.7213, 0.3114], ["O", 0.2442, 0.6322, 0.0691], ["O", 0.8429, 0.5815, 0.3841], ["O", 0.2347, 0.2237, 0.6159], ["O", 0.8597, 0.772, 0.4812], ["O", 0.9415, 0.2071, 0.7188], ["O", 0.6204, 0.6833, 0.4043], ["Ge", 0.232, 0.5442, 0.5533], ["O", 0.0548, 0.4558, 0.09], ["O", 0.8611, 0.7869, 0.9148], ["O", 0.9148, 0.3824, 0.9353], ["O", 0.2427, 0.8413, 0.2117], ["O", 0.1678, 0.1802, 0.8492], ["Ge", 0.0013, 0.1166, 0.3486], ["Hf", 0.1095, 0.3623, 0.9087], ["Ge", 0.9106, 0.06, 0.7487], ["Hf", 0.7633, 0.7841, 0.065], ["O", 0.4786, 0.5501, 0.9852], ["O", 0.8079, 0.8363, 0.2482], ["Ge", 0.3209, 0.5244, 0.9807], ["Hf", 0.2538, 0.8146, 0.4043], ["O", 0.2017, 0.8995, 0.5579], ["Ge", 0.2792, 0.6988, 0.7815], ["O", 0.2857, 0.5515, 0.8293], ["Ge", 0.6306, 0.424, 0.6585], ["O", 0.464, 0.5955, 0.2313], ["O", 0.1115, 0.4739, 0.4767], ["O", 0.4287, 0.2013, 0.3691], ["Ge", 0.041, 0.6179, 0.0764], ["O", 0.0004, 0.7537, 0.6941], ["O", 0.2709, 0.3818, 0.9886], ["Ge", 0.5587, 0.6285, 0.864], ["O", 0.1995, 0.9911, 0.042], ["O", 0.329, 0.4382, 0.6012], ["O", 0.0735, 0.6082, 0.2567], ["O", 0.8434, 0.9613, 0.6303], ["O", 0.4399, 0.8273, 0.3638], ["O", 0.4363, 0.7332, 0.7914], ["Hf", 0.3934, 0.2792, 0.5387], ["O", 0.7799, 0.9746, 0.0885], ["O", 0.8876, 0.6571, 0.1276], ["O", 0.7718, 0.4231, 0.1898], ["Hf", 0.7661, 0.0088, 0.2878], ["Hf", 0.913, 0.3223, 0.1204], ["Ge", 0.81, 0.0804, 0.9775], ["O", 0.1998, 0.7956, 0.8751], ["O", 0.2549, 0.4256, 0.2694], ["O", 0.4052, 0.0737, 0.5525], ["O", 0.7889, 0.217, 0.0423], ["O", 0.0588, 0.2281, 0.0478], ["O", 0.0695, 0.7771, 0.081], ["Hf", 0.812, 0.4021, 0.3927]]}, "run_times": ["r²SCAN and HSE06 on the channel's crystal in our DFT code (4 atoms): 11 s on 16 vCPUs (Intel Xeon).", "melt, quench and vibrations of the glass with PET-MAD, 6 runs (105 atoms): 1,406 to 3,034 s each on 4 vCPUs (AMD EPYC).", "r²SCAN relaxation of the glass in our DFT code, 6 runs (105 atoms): 197 to 761 s each on 16 vCPUs (Intel Xeon).", "levels of the glass in our DFT code, once with HSE06 and twice with dielectric-dependent PBE0, 6 runs (105 atoms): 681 to 1,047 s each on 16 vCPUs (Intel Xeon).", "melt and quench of the insulator on the channel with PET-MAD, 10 runs (291 atoms): 1,148 to 2,631 s each on 16 vCPUs (AMD EPYC).", "r²SCAN relaxation of the stack in our DFT code, 10 runs (381 atoms): 416 to 1,495 s each on 16 vCPUs (Intel Xeon)."]}